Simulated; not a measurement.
{"formula": "Ba2Cu4GaGe3", "space_group": "P-4m2", "property": "Bader charges", "method": {"name": "r²SCAN, with Bader's analysis of the density", "program": "our DFT code", "known_error": "In our tests on over 100 crystals, our DFT code's and VASP's mean charges of an element differed by 0.01 e in the median, and by about 0.3 e at most, in perchlorates, where our DFT code's match a calculation with all the electrons."}, "notes": ["Sites are numbered by element in the order of the structure's list, and are given only where an element's atoms differ by 0.05 e or more.", "A Bader charge is not an oxidation state: in a salt it's usually smaller, and in an alloy it also counts how the atoms share the space.", "Our own script averages the atoms' charges, and gives any maximum of the density on a bond between two like atoms of a non-metal or metalloid to those atoms.", "Electrons between the atoms, as in an electride, count as an atom's unless the density has a maximum there."], "structure": {"cell": {"a": 4.362, "c": 10.528}, "sites": [["Ba", "2g", 0, 0.5, 0.2461], ["Cu", "1a", 0, 0, 0], ["Cu", "1b", 0.5, 0.5, 0], ["Cu", "2g", 0, 0.5, 0.6232], ["Ga", "1c", 0.5, 0.5, 0.5], ["Ge", "1d", 0, 0, 0.5], ["Ge", "2g", 0, 0.5, 0.8828]], "relaxed_in": "r²SCAN", "starting_structure": "a calculated one from the Alexandria database"}, "values": {"mean_charges_e": {"Ba": 1.23, "Cu": -0.24, "Ga": -0.02, "Ge": -0.49}, "charges_of_unlike_sites_e": {"Cu1": -0.13, "Cu2": -0.13, "Cu3": -0.34, "Ge1": -0.38, "Ge2": -0.55}, "mean_basin_volumes_Å3": {"Ba": 24.5, "Cu": 16.5, "Ga": 18.8, "Ge": 22.1}}, "ground_state": {"method": "r²SCAN", "program": "our DFT code", "energy_above_hull_meV_per_atom": 102, "magnetic_order": "none"}, "run_times": {"this_property": ["Our DFT code, r²SCAN single point with Bader charges (10 atoms, 432 k-points): 43 s on 4 vCPUs (AMD EPYC)."]}}